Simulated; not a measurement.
{"property": "XPS core-level shifts at a defect", "host": "quartz-type GeO₂", "formula": "GeO2", "space_group": "P3_121", "defect": "P on a site of Ge next to Y on a site of Ge", "symbol": "P_Ge–Y_Ge(0)", "charge": 0, "series": ["Core-level shifts of P in quartz-type GeO₂", "Core-level shifts of Y in quartz-type GeO₂", "Core-level shifts of the host's atoms around a guest on a site of Ge next to Y on a site of Ge in quartz-type GeO₂"], "method": "Every value is calculated by DFT, and not measured, in the plane-wave PAW program VASP 6.6.1. The cell has 126 sites, on a lattice from r²SCAN in our DFT code, with one mean-value k-point, a cutoff of 410 eV, a finer grid for the density than usual and the PAW files Ge_d_GW, O, P_GW and Y_sv. The start is the lowest state of this charge in an earlier search of many sites, shapes and spins, in r²SCAN and HSE06. Its relaxation is in the meta-GGA r²SCAN, as a closed shell. That state's bonds, charges and core levels are used to choose at most three atoms, within 5.5 Å of the defect. On that structure, r²SCAN, the screened hybrid HSE06 and the GGA PBEsol give each one's binding energy as the difference of two total energies (ΔSCF), without and with a whole core hole. Its electron leaves the cell, the valence electrons relax, and the atoms and the other core electrons are held. The hole has no spin, and there is no spin–orbit coupling. Such an energy holds a constant of the PAW file, so only its shift is given, from a reference in the same supercell. Our own code aligns each cell with the perfect one by its far atoms' core levels, and takes out the potential of a charged defect's images, as Kumagai and Oba's point charges (Phys. Rev. B 89, 195205) in the crystal's calculated static permittivity. Bader charges are from critic2, with the smooth valence density summed in the whole density's basins, so they can differ from all-electron ones. The warm-ups start from neutral atoms' density, which in a charged cell draws a harmless warning from VASP's mixer (BRMIX).", "definitions": "A positive shift is to a higher binding energy. It's that between two peaks of one sample, with one Fermi level, in the limit of few defects. A defect that moves the Fermi level also moves all the peaks together, which isn't counted. A charged defect's own potential is counted, with no screening by free carriers or by a nearby defect of the other sign. The initial-state part is from the Kohn–Sham core level in the ground state, and the screening part is the rest, which is negative where the electrons screen the hole better than at the reference. The final state is the one that an SCF with a closed shell reached, and there are no satellites, widths or intensities. Few atoms lie beside a dilute defect, so a shift doesn't show that its peak could be seen. A small v is a vacancy.", "lab_check": "This method missed its lab check, whose mark was a mean miss of 25%. On 36 shifts of a host's atom with one or two known bonds changed, r²SCAN's mean miss was 0.63 eV, or 56% of the measured shifts' mean size (59% in HSE06 and 52% in PBEsol). Of the 34 that were measured at 0.3 eV or more, it gave 33 the right sign and 1 almost no shift, but it gave the smaller shift of Si–H in silicon the wrong sign. All are lines of O, C, Si, Ge or As, so no metal's line was checked, and none was measured at a lone defect in a bulk crystal. They are of the same bond at a surface, at an interface or in a film, where its strain, screening and charge differ. Our shift was too large in 13 of the 14 where our defect was charged (mostly O–H), and too small in 15 of the 22 where it was neutral. On 6 shifts between two forms of a guest, mostly in heavily doped or implanted samples, r²SCAN's mean miss was 2.55 eV (89%), with every sign right. Most of that miss is from two shifts in SiO₂ between forms of opposite charge, which it made about 2.5 times too large.", "known_error": "In our tests in r²SCAN, a cell about twice as large moved 35 shifts at 16 charged defects by a mean 0.02 eV (1.5% of their mean size) and at most 0.08, and 12 shifts at 6 neutral ones by a mean 0.04 eV (6%) and at most 0.15, at a deep defect in silicon. A cutoff of 600 eV with harder PAW files for the light elements moved 20 shifts by a mean 0.01 eV (0.7%). Like atoms' core levels in the perfect cells differ by up to 0.04 eV, and mostly by under 0.01, so a shift of under 0.1 eV means little. Searching 61 defects again, with three times the random moves, found a lower state at 7 of their 183 stable charges (4%).", "notes": ["In our tests on a few gas molecules, the frozen core of this PAW file for P made P 2p shifts about 8% larger than all-electron ΔSCF's in PySCF."], "lines": [{"line": "P 2p", "atom": "P1", "which": "the defect's own P", "neighbours_in_r²SCAN": "4 O at 1.49 to 1.57 Å", "Bader_charge_in_r²SCAN_e": 3.81, "against": "the line of P_Ge(+1) in the same crystal", "shift_eV": {"r²SCAN": -1.14, "HSE06": -1.17, "PBEsol": -1.11}, "agreement_between_methods": "The three methods agree on the sign. They span 0.06 eV, or 5% of their mean size.", "parts_in_r²SCAN_eV": {"initial_state": -1.19, "screening": 0.05}, "alignment_and_images_included_in_r²SCAN_eV": -0.52, "reference_sites_in_r²SCAN": [{"neighbours": "4 O at 1.54 to 1.55 Å", "Bader_charge_e": 3.82}]}, {"line": "Y 3d", "atom": "Y2", "which": "the defect's own Y", "neighbours_in_r²SCAN": "4 O at 2.08 to 2.20 Å", "Bader_charge_in_r²SCAN_e": 2.25, "against": "the line of Y_Ge(-1) in the same crystal", "shift_eV": {"r²SCAN": 0.95, "HSE06": 0.96, "PBEsol": 0.93}, "agreement_between_methods": "The three methods agree on the sign. They span 0.03 eV, or 3% of their mean size.", "parts_in_r²SCAN_eV": {"initial_state": 0.9, "screening": 0.05}, "alignment_and_images_included_in_r²SCAN_eV": 0.56, "reference_sites_in_r²SCAN": [{"neighbours": "4 O at 2.11 to 2.12 Å", "Bader_charge_e": 2.23}]}, {"line": "O 1s", "atom": "O3", "which": "the O whose bonds the defect changes most, or one of several such, which is on or near a site of its own, 1.5 Å from the nearest part of the defect", "neighbours_in_r²SCAN": "1 P at 1.49 Å and 1 Y at 2.20 Å", "Bader_charge_in_r²SCAN_e": -1.51, "against": "the line of O in the perfect crystal", "shift_eV": {"r²SCAN": 0.16, "HSE06": 0.15, "PBEsol": 0.14}, "agreement_between_methods": "The three methods agree on the sign. They span 0.02 eV, or 13% of their mean size.", "parts_in_r²SCAN_eV": {"initial_state": -0.44, "screening": 0.6}, "alignment_and_images_included_in_r²SCAN_eV": 0.05, "reference_sites_in_r²SCAN": [{"neighbours": "2 Ge at 1.75 to 1.76 Å", "Bader_charge_e": -1.26}]}], "structure_in_r²SCAN": {"shape": "One P lies on a 4-fold site of Ge, with 4 O at 1.49 to 1.57 Å. One Y lies on a 4-fold site of Ge, with 4 O at 2.08 to 2.20 Å. Those two atoms are 3.38 Å apart.", "largest_force_eV_per_Å": 0.02, "triplet_above_the_closed_shell_at_this_structure_and_k_point_eV": 4.25, "nearest_and_most_shifted_atoms": {"columns": "atom, x, y and z (Å from the defect's middle), Bader charge (e), and initial-state shift (eV; Ge 2p, O 1s, P 2p and Y 3d) from its own site in the perfect crystal, or for one of the defect's own atoms from its reference", "rows": ["P1 -1.339 0.298 0.985 +3.81 -1.19", "Y2 1.339 -0.298 -0.985 +2.25 +0.90", "O3 0.087 0.536 0.614 -1.51 -0.44", "O4 -2.020 1.612 1.425 -1.46 +0.79", "O5 -2.094 -0.276 -0.257 -1.45 +0.84", "O6 -1.475 -0.727 2.162 -1.44 +0.94", "O7 0.545 -2.099 -1.672 -1.31 -1.45", "O8 3.323 -0.494 -0.371 -1.31 -1.52", "O9 1.026 1.069 -2.539 -1.29 -1.54", "Ge10 -0.359 -2.031 2.700 +2.53 +0.56", "Ge11 -3.734 -0.076 -0.946 +2.54 +0.46", "Ge12 -2.966 2.242 2.808 +2.54 +0.45", "O13 0.599 -2.414 1.278 -1.26 +0.39", "O14 3.587 -0.694 -3.341 -1.26 +0.06", "O15 -4.602 0.592 0.409 -1.26 +0.19", "Ge16 4.018 0.330 0.957 +2.48 -0.53", "Ge17 2.077 2.338 -2.975 +2.49 -0.64"]}, "references": {"P_Ge(+1)": "One P lies on a 4-fold site of Ge, with 4 O at 1.54 to 1.55 Å.", "Y_Ge(-1)": "One Y lies on a 4-fold site of Ge, with 4 O at 2.11 to 2.12 Å."}, "primitive_cell_Å": ["4.9873 0.0000 0.0000", "-2.4936 4.3191 0.0000", "0.0000 0.0000 5.6746"], "supercell_matrix": [[0, 1, -2], [2, -1, 0], [-3, -2, 0]], "nearest_image_Å": 12.4}, "run_times": ["r²SCAN relaxation in VASP, with core levels and a triplet's single point, 3 runs (126 atoms): 945 to 1,677 s each on 16 vCPUs (AMD EPYC, Intel Xeon).", "r²SCAN relaxation of the perfect cell in VASP, with core levels (126 atoms): 855 s on 16 vCPUs (AMD EPYC).", "r²SCAN single point in VASP, and its Bader charges in critic2, 4 runs (126 atoms): 417 to 512 s each on 16 vCPUs (AMD EPYC, Intel Xeon).", "r²SCAN single points without a core hole and with each, in VASP, from a semilocal warm-up, 4 runs (126 atoms): 513 to 1,002 s each on 16 vCPUs (AMD EPYC, Intel Xeon).", "HSE06 single point without a core hole, in VASP, from a semilocal warm-up, 4 runs (126 atoms): 1,268 to 1,956 s each on 16 vCPUs (AMD EPYC, Intel Xeon).", "HSE06 single point with a core hole, in VASP, from a semilocal warm-up, 6 runs (126 atoms): 1,002 to 1,754 s each on 16 vCPUs (AMD EPYC, Intel Xeon).", "PBEsol single points without a core hole and with each, in VASP, from a semilocal warm-up, 4 runs (126 atoms): 282 to 759 s each on 16 vCPUs (AMD EPYC, Intel Xeon).", "PBEsol single point without a core hole, in VASP, from a semilocal warm-up (126 atoms): 123 s on 16 vCPUs (AMD EPYC)."]}